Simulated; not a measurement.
{"formula": "Ca3P6O6N8", "space_group": "P-3", "property": "electric field gradients and quadrupole couplings", "method": {"name": "r²SCAN", "program": "dft", "known_error": "In our tests on 74 crystals, 83 quadrupole couplings of various elements lay typically 10% from the measured ones, and within 25% four times in five, though small ones can be far off."}, "notes": ["The gradients are for atoms at rest. Vzz is the tensor's principal value of largest size. A coupling is the size of eQVzz/h, for the isotope's tabulated quadrupole moment Q (Stone, IAEA, INDC(NDS)-0833, 2021). A site's number counts its element's sites in the structure's order.", "The remaining notes are on the crystal's structure and ground state.", "The gap in r²SCAN is typically 20 to 30% too narrow, by our tests."], "structure": {"cell": {"a": 7.224, "c": 5.834}, "sites": [["Ca", "1a", 0, 0, 0], ["Ca", "2d", "1/3", "2/3", 0.1184], ["P", "6g", 0.1779, 0.3966, 0.6172], ["O", "6g", 0.0748, 0.3605, 0.8532], ["N", "2d", "1/3", "2/3", 0.5878], ["N", "6g", 0.0334, 0.3338, 0.3896]], "relaxed_in": "r²SCAN", "starting_structure": "a guess, made by putting other elements into another crystal's structure, and relaxing or resizing it with learned potentials"}, "values": {"sites": {"Ca1": {"Vzz_1e21_V_per_m2": 4.66, "asymmetry": 0.0, "isotope": "43Ca", "quadrupole_coupling_size_MHz": 4.59, "highest_NQR_line_MHz": 0.984}, "Ca2": {"Vzz_1e21_V_per_m2": 0.48, "asymmetry": 0.0, "isotope": "43Ca", "quadrupole_coupling_size_MHz": 0.476, "highest_NQR_line_MHz": 0.102}, "P": {"Vzz_1e21_V_per_m2": 4.55, "asymmetry": 0.13}, "O": {"Vzz_1e21_V_per_m2": 7.82, "asymmetry": 0.19, "isotope": "17O", "quadrupole_coupling_size_MHz": 4.84, "highest_NQR_line_MHz": 1.44}, "N1": {"Vzz_1e21_V_per_m2": -6.61, "asymmetry": 0.0, "Vzz_axis": "along c", "isotope": "14N", "quadrupole_coupling_size_MHz": 3.27, "highest_NQR_line_MHz": 2.45}, "N2": {"Vzz_1e21_V_per_m2": 5.22, "asymmetry": 0.49, "Vzz_axis": "at 31° to its shortest bond (to P)", "isotope": "14N", "quadrupole_coupling_size_MHz": 2.58, "highest_NQR_line_MHz": 2.25}}}, "ground_state": {"method": "r²SCAN", "program": "dft", "energy_above_hull_meV_per_atom": 4, "magnetic_order": "none"}, "notes_on_the_results": {"notes": ["By Löwdin's projections, N1's p orbital along the axis of Vzz holds 1.72 electrons, and the two across it 1.39 each on average; N2's p orbital along the axis of Vzz holds 1.31 electrons, and the two across it 1.62 each on average. These counts move charge from anions to cations, so they compare only between sites with like neighbours, and to about 0.03 electron. In our tests such counts followed large changes of a gradient, but not always those of about 10%."]}, "run_times": {"this_property": ["r²SCAN single point with electric field gradients (23 atoms, 175 k-points): 6 s on 16 vCPUs (AMD EPYC).", "r²SCAN single point (23 atoms, 175 k-points): 9 s on 16 vCPUs (AMD EPYC).", "Together these used 4.0 vCPU-minutes."]}}